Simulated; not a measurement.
{"formula": "CaB3O3(OH)5·4H2O", "space_group": "P2_1/c", "property": "relaxed structure and ground state", "method": {"name": "HSEsol", "program": "dft", "in_general": "The crystal is relaxed with density functional theory in a plane-wave PAW code, using HSEsol, a hybrid of PBEsol with a quarter of exact exchange at short range, with spin. DFT starts from a learned potential's guess (PET-MAD or PET-OMat) where that lies near the starting structure, and from the starting structure too where the guess goes far. A few collinear magnetic orders are tried wherever a moment survives, and the relaxation keeps the starting symmetry unless such an order lowers it. All this is at 0 K, for perfectly ordered crystals, without zero-point energy, spin–orbit coupling, a Hubbard U or long-range dispersion forces. Here r²SCAN relaxes each crystal first and searches its magnetic orders. HSEsol then relaxes it again on a coarser k-mesh, and its energy is corrected to the usual mesh by the change that r²SCAN shows between the two. In HSE06, where we tested it, that leaves an error of about 2 meV per atom in an insulator, and up to 20 in a metal. Where both functionals give a crystal no moments and a gap of over 0.15 eV, and r²SCAN shows that the coarser mesh displaces its structure, that is corrected in the same way.", "caveats": ["HSEsol keeps HSE06's screening length, which HSE06's authors chose partly by its agreement with 13 solids' measured band gaps, and this crystal may have been among them."]}, "values": {"volume_Å3_per_atom": 8.1, "density_g_per_cm3": 1.96, "formation_energy_eV_per_atom": -1.685, "band_gap_eV": 6.92, "least_direct_gap_eV": 6.92, "magnetic_order": "none"}, "structure": {"cell": {"a": 8.248, "b": 11.937, "c": 10.472, "beta": 114.33}, "sites": [["Ca", "4e", 0.1573, 0.1319, 0.0341], ["H", "4e", 0.0172, 0.7062, 0.7855], ["H", "4e", 0.186, 0.7368, 0.0172], ["H", "4e", 0.2259, -0.0324, 0.454], ["H", "4e", 0.1783, 0.119, 0.5957], ["H", "4e", 0.3005, 0.088, 0.3271], ["H", "4e", 0.3325, 0.5996, 0.6423], ["H", "4e", 0.3302, 0.6078, 0.8298], ["H", "4e", 0.3651, 0.1641, 0.6095], ["H", "4e", 0.397, 0.0988, 0.8951], ["H", "4e", 0.3473, 0.7346, 0.8046], ["H", "4e", 0.3568, 0.2154, 0.3409], ["H", "4e", 0.4314, 0.6204, 0.1649], ["H", "4e", 0.4839, 0.6501, 0.4663], ["B", "4e", 0.0163, 0.5366, 0.7587], ["B", "4e", 0.1767, 0.6045, 0.4299], ["B", "4e", 0.2228, 0.5716, 0.2114], ["O", "4e", -0.0133, 0.6519, 0.7099], ["O", "4e", 0.0245, 0.5317, 0.3648], ["O", "4e", 0.0971, 0.0085, 0.6681], ["O", "4e", 0.1036, 0.7109, 0.4519], ["O", "4e", 0.2038, 0.5187, 0.8563], ["O", "4e", 0.2367, 0.1783, 0.566], ["O", "4e", 0.2723, 0.6246, 0.3373], ["O", "4e", 0.3035, 0.5984, 0.1234], ["O", "4e", 0.2994, 0.5522, 0.5589], ["O", "4e", 0.3558, 0.1468, 0.2895], ["O", "4e", 0.3984, 0.1595, 0.956], ["O", "4e", 0.4028, 0.6628, 0.8035]], "relaxed_in": "HSEsol", "starting_structure": "one from the Crystallography Open Database (Clark, Acta Crystallographica, 1959, doi:10.1107/S0365110X59000457), to which we added H by geometry", "before_relaxation": {"space_group": "P2_1/c", "cell": {"a": 8.405, "b": 12.06, "c": 10.63, "beta": 114}, "sites": [["Ca", "4e", 0.16, 0.129, 0.022], ["H", "4e", 0.0565, 0.7186, 0.7778], ["H", "4e", 0.154, 0.7328, 0.0218], ["H", "4e", 0.2016, 0.0012, 0.4505], ["H", "4e", 0.2063, 0.1214, 0.6147], ["H", "4e", 0.2621, 0.113, 0.2819], ["H", "4e", 0.3215, 0.5918, 0.6401], ["H", "4e", 0.3351, 0.6268, 0.8426], ["H", "4e", 0.3404, 0.1774, 0.5594], ["H", "4e", 0.3449, 0.0835, 0.882], ["H", "4e", 0.3817, 0.7485, 0.8033], ["H", "4e", 0.3879, 0.2204, 0.3163], ["H", "4e", 0.4121, 0.5927, 0.134], ["H", "4e", 0.4874, 0.6446, 0.5036], ["B", "4e", 0.024, 0.533, 0.768], ["B", "4e", 0.165, 0.608, 0.427], ["B", "4e", 0.211, 0.578, 0.206], ["O", "4e", 0.01, 0.652, 0.72], ["O", "4e", 0.018, 0.532, 0.361], ["O", "4e", 0.081, 0.01, 0.664], ["O", "4e", 0.088, 0.708, 0.457], ["O", "4e", 0.213, 0.514, 0.863], ["O", "4e", 0.216, 0.166, 0.54], ["O", "4e", 0.248, 0.631, 0.326], ["O", "4e", 0.29, 0.601, 0.123], ["O", "4e", 0.296, 0.56, 0.548], ["O", "4e", 0.356, 0.15, 0.264], ["O", "4e", 0.385, 0.149, 0.943], ["O", "4e", 0.414, 0.669, 0.812]]}}, "notes_on_the_results": {"notes": ["Relaxed CaB₃O₃(OH)₅·4H₂O: space group P2_1/c, 116 atoms in the primitive cell, 8.10 Å³ per atom, 1.96 g/cm³", "Neighbours: Ca has 8 O at 2.34 to 2.56 Å. H1, H3, H4, H10 and H11 have 1 O at 0.97 to 0.98 Å, and face 1 O at 1.78 to 1.87 Å (O–H···O 161 to 173°). H2 has 1 O at 0.97 Å, and faces 1 O at 2.00 Å (O–H···O 164°). H5, H6, H7, H8, H12 and H13 have 1 O at 0.98 to 1.00 Å, and face 1 O at 1.59 to 1.75 Å (O–H···O 168 to 175°). H9 has 1 O at 0.96 Å, and faces 1 O at 2.83 Å (O–H···O 139°, beyond van der Waals contact). B1 and B2 have 4 O at 1.45 to 1.50 Å. B3 has 3 O (1 at 1.34, 1 at 1.36 and 1 at 1.38 Å). O1, O4 and O9 have 1 H at 0.97 to 0.98 Å, 1 B at 1.45 to 1.46 Å and 1 Ca at 2.34 to 2.45 Å. O2 has 2 B at 1.45 Å (127° apart) and 2 Ca at 2.47 and 2.56 Å. O3 and O7 have 2 B at 1.34 to 1.50 Å (122 to 124° apart). O5 and O8 have 1 H at 0.98 to 1.00 Å and 1 B at 1.38 to 1.48 Å. O6, O10 and O11 have 2 H at 0.96 to 1.00 Å (102 to 108° apart) and 1 Ca at 2.34 to 2.50 Å. O12 has 2 H at 0.97 and 1.00 Å (104° apart). The shortest Ca–Ca distance is 3.95 Å.", "The strongest bonds, judged by their lengths, form separate Ca₂H₂₂B₆O₂₂ and H₂O groups, and the shortest contact between those is H–O at 1.59 Å. Between atoms other than H it is O–O at 2.59 Å.", "DFT ends in this structure from the starting structure. From a learned potential's guess it ends instead in another form, with space group P2_1/c and 8.05 Å³ per atom, which is 5 meV per atom lower.", "Written out, that form is {\"group\": \"P2_1/c\", \"cell\": {\"a\": 8.162, \"b\": 11.964, \"c\": 10.46, \"beta\": 113.92}, \"sites\": [[\"Ca\", \"4e\", 0.1683, 0.1282, 0.036], [\"H\", \"4e\", 0.0235, 0.7078, 0.7812], [\"H\", \"4e\", 0.1715, 0.734, 0.0113], [\"H\", \"4e\", 0.2248, -0.0327, 0.4515], [\"H\", \"4e\", 0.1824, 0.1238, 0.5881], [\"H\", \"4e\", 0.304, 0.089, 0.3277], [\"H\", \"4e\", 0.325, 0.6088, 0.6379], [\"H\", \"4e\", 0.3303, 0.611, 0.8292], [\"H\", \"4e\", 0.3739, 0.1679, 0.607], [\"H\", \"4e\", 0.2876, 0.118, 0.8271], [\"H\", \"4e\", 0.3507, 0.7396, 0.8118], [\"H\", \"4e\", 0.3604, 0.2169, 0.3353], [\"H\", \"4e\", 0.4238, 0.6206, 0.1582], [\"H\", \"4e\", 0.5112, 0.6107, 0.5645], [\"B\", \"4e\", 0.0176, 0.5383, 0.7556], [\"B\", \"4e\", 0.173, 0.61, 0.4234], [\"B\", \"4e\", 0.2176, 0.5714, 0.2072], [\"O\", \"4e\", -0.0059, 0.6532, 0.7061], [\"O\", \"4e\", 0.0266, 0.5302, 0.3682], [\"O\", \"4e\", 0.1034, 0.0166, 0.6735], [\"O\", \"4e\", 0.0911, 0.7128, 0.446], [\"O\", \"4e\", 0.2032, 0.517, 0.8542], [\"O\", \"4e\", 0.244, 0.1824, 0.5601], [\"O\", \"4e\", 0.2573, 0.6317, 0.3252], [\"O\", \"4e\", 0.2958, 0.5967, 0.1161], [\"O\", \"4e\", 0.3101, 0.5654, 0.554], [\"O\", \"4e\", 0.3614, 0.1458, 0.2886], [\"O\", \"4e\", 0.3727, 0.1487, 0.9146], [\"O\", \"4e\", 0.4016, 0.667, 0.8032]]}", "Neighbours in that form: Ca has 8 O at 2.34 to 2.56 Å. H1, H3, H4 and H11 have 1 O at 0.97 to 0.98 Å, and face 1 O at 1.75 to 1.85 Å (O–H···O 162 to 175°). H2 and H9 have 1 O at 0.97 Å, and face 1 O at 2.01 to 2.09 Å (O–H···O 165 to 166°). H5, H6, H7, H8, H10, H12 and H13 have 1 O at 0.98 to 1.00 Å, and face 1 O at 1.60 to 1.75 Å (O–H···O 166 to 179°). B1 and B2 have 4 O at 1.45 to 1.48 Å. B3 has 3 O (2 at 1.35 and 1 at 1.38 Å). O1, O4 and O9 have 1 H at 0.97 to 0.98 Å, 1 B at 1.45 to 1.47 Å and 1 Ca at 2.35 to 2.56 Å. O2 has 2 B at 1.45 Å (126° apart) and 2 Ca at 2.49 and 2.52 Å. O3 and O7 have 2 B at 1.35 to 1.48 Å (122° apart). O5 and O8 have 1 H at 0.98 to 1.00 Å and 1 B at 1.38 to 1.47 Å. O6, O10 and O11 have 2 H at 0.97 to 1.00 Å (107 to 108° apart) and 1 Ca at 2.34 to 2.49 Å. O12 has 2 H at 0.98 and 0.99 Å (105° apart). The shortest Ca–Ca distance is 3.98 Å.", "In that form the strongest bonds, judged by their lengths, form separate Ca₂H₂₂B₆O₂₂ and H₂O groups, and the shortest contact between those is H–O at 1.62 Å. Between atoms other than H it is O–O at 2.61 Å.", "What follows is of the first structure, and not of that form.", "Formation energy: −1.685 eV per atom, from fcc Ca (space group Fm-3m), H₂ molecules, α-rhombohedral B (space group R-3m) and O₂ molecules.", "Magnetism: no moments.", "r²SCAN had relaxed the crystal to 8.32 Å³ per atom.", "Band gap (HSEsol): 6.92 eV, direct, at Γ. On this structure r²SCAN's gap is 5.74 eV, and direct."]}, "run_times": {"this_calculation": ["The learned potential PET-MAD, first guess at the structure, which DFT may not use (116 atoms): 77 s on 4 vCPUs (AMD EPYC).", "r²SCAN single point, 6 runs (116 atoms): from 17 s (4 k-points) to 39 s (48 k-points) on 16 vCPUs, summing to 2.6 min.", "r²SCAN relaxation, 5 runs (116 atoms): from 26 s to 51 s (both of those: 48 k-points, 2 steps) on 16 vCPUs, summing to 3.2 min.", "HSEsol relaxation, 2 runs (116 atoms, 4 k-points): 15 min (9 steps) and 18 min (10 steps) on 32 vCPUs.", "r²SCAN single point with band energies, 2 runs (116 atoms, 12 k-points): 28 s (bands at 5 k-points) and 98 s (bands at 55 k-points) on 16 vCPUs (Intel Xeon).", "HSEsol single point (116 atoms, 6 k-points): 2.7 min on 32 vCPUs (AMD EPYC).", "Together these used 21 vCPU-hours."]}}